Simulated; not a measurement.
{"formula": "CuInSiS4", "space_group": "I-4", "property": "point defect", "of": {"defect": "Cu vacancy"}, "method": {"name": "DD-RSH-CAM supercell at one k-point, with the atoms held where r²SCAN left them after a search in PBEsol, and corrected for its size", "program": "VASP 6.6.1, with our DFT code for the band gap and the permittivities, and pydefect 0.10.1 for the correction"}, "notes": ["Charges from +1 to −1 were calculated, in a supercell of 56 atoms whose images lie 11.2 Å apart. There, at one mean-value k-point, away from Γ, VASP relaxed six defect structures with PBEsol, and then, with r²SCAN, the best at each charge that the defect held. A relaxation stops, often at its first step in the second functional, once it is predicted to gain under 4 meV more in the first or 8 meV in the second, and that gain is counted. One that runs out of steps may have up to 50 meV left. The size correction (after Kumagai and Oba) uses a static permittivity of 8.7 to 9.6 by axis.", "The remaining notes are on the crystal's structure and ground state.", "r²SCAN puts Cu's and Ag's filled d levels too high, so such a compound's gap is typically 0.6 to 1.1 eV too narrow, and can close."], "structure": {"cell": {"a": 5.597, "c": 9.74}, "sites": [["Cu", "2a", 0, 0, 0], ["In", "2b", 0, 0, 0.5], ["Si", "2c", 0, 0.5, 0.25], ["S", "8g", 0.2167, 0.2547, 0.1375]], "relaxed_in": "r²SCAN", "starting_structure": "a calculated one, made by putting other elements into a structure from the Materials Project or the Crystallography Open Database and relaxing it with the learned potential PET-OMat"}, "values": {"host_band_gap_eV": 3.39, "stable_charges": [0, -1], "further_charges_may_be_stable": true, "transition_levels": [{"charges": "0/-1", "above_valence_band_eV": 1.53, "below_conduction_band_eV": 1.86}]}, "ground_state": {"method": "r²SCAN", "program": "our DFT code", "energy_above_hull_meV_per_atom": 0, "magnetic_order": "none"}, "notes_on_the_results": {"notes": ["VASP then ran DD-RSH-CAM on two of the defect's structures and on the perfect cell, with the atoms held. Those are the states that were stable in r²SCAN or might become so, and the hybrid hasn't tested any other charge. The valence-band top is the perfect cell's highest level, moved by r²SCAN's step from its k-point to the true top, and the gap of 3.4 eV is DD-RSH-CAM's by our DFT code. DD-RSH-CAM's share of exact exchange falls from 100% at short range to 16% at long range, which is the inverse of the crystal's electronic permittivity, and is half way between at 0.4 Å. In our tests DD-RSH-CAM gives Cu₂O its measured gap, but makes those of CuCl, CuBr and CuI 0.5 to 0.8 eV too wide.", "As the Fermi level rises through the gap, the defect's charge goes from 0 to −1. (0/−1) lies 1.53 eV above the valence-band top and 1.86 eV below the conduction-band bottom. No positive state was found to be stable in the gap (but no starting structure put a second hole into the first one's distortion).", "Counting from the valence-band top, the study from r²SCAN's energies, in HSE06's gap of 2.7 eV, has (0/−1) at 0.43 eV. That puts (0/−1) 2.29 eV below HSE06's conduction-band bottom. That study's energy at a charge of 0 isn't plain r²SCAN's, whose self-interaction tends to spread a carrier. The trapped hole's energy is taken from its orbital, as calculated in the same structure without that carrier.", "At a charge of −1, its 4 nearest S (at first 2.30 Å away) move about 0.05 Å inwards. At a charge of 0, with one unpaired electron and 91% of the atoms' spin on one Cu, its 4 nearest S (at first 2.30 Å away) move about 0.1 Å inwards.", "With self-interaction taken out, the study in r²SCAN traps a hole 0.43 eV from the valence-band top, at a charge of 0. Methods can differ by half an eV or more on such a carrier, even on one structure."], "on_the_method": {"known_error": "This sort of defect wasn't checked systematically, but donors' levels deeper than 0.1 eV were 0.4 eV from measured ones on average, and anion vacancies' 0.2 eV."}}, "run_times": {"this_property": ["Our DFT code, r²SCAN DFPT permittivity and Born charges with their ground state (7 atoms, 5×5×5 k-mesh, further k-points of its own for the field's response): 12 s on 16 vCPUs (AMD EPYC).", "Our DFT code, RPA@r²SCAN dielectric matrix at one q-point with its ground state (7 atoms, 4 k-points, 636 empty bands, 150 eV screening cutoff): 7 s on 16 vCPUs (AMD EPYC).", "Our DFT code, DD-RSH-CAM single point (7 atoms, 4×4×4 k-mesh): 18 s on 16 vCPUs (AMD EPYC).", "Our DFT code, DD-RSH-CAM's screened stand-in single point with band energies (7 atoms, 4×4×4 k-mesh, bands at 1 k-point): 35 s on 16 vCPUs (AMD EPYC).", "Our DFT code, r²SCAN single point (7 atoms, 4×4×4 k-mesh): 5 s on 4 vCPUs (Intel Xeon 6975P-C).", "Our DFT code, HSE06 single point with band energies (7 atoms, 4×4×4 k-mesh, bands at 1 k-point): 21 s on 16 vCPUs (AMD EPYC).", "Our DFT code, r²SCAN single point with band energies (7 atoms, 128 k-points, bands at 4 k-points): 6 s on 4 vCPUs (Intel Xeon 6975P-C).", "Our DFT code, r²SCAN DFPT Γ-point phonons, permittivity and Born charges with their ground state (7 atoms, 5×5×5 k-mesh, further k-points of its own for the field's response): 25 s on 16 vCPUs (AMD EPYC).", "pydefect, finite-size charge corrections, 10 runs: 2 s each on 4 vCPUs (Intel Xeon), summing to 20 s.", "Its runs, timed or not, include those on the perfect crystal, and the semilocal search for the defect's structures."]}}